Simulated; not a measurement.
{"material": "amorphous SiO₂/largely crystalline HfO₂ with an oxide layer of 75% In and 25% Ca", "family": "dipole layers between amorphous silica and largely crystalline hafnia", "design": {"dopant": "Ca", "codopant": "In", "share": 75}, "added_cations_1e14_per_cm2": {"Ca": 1.81, "In": 5.44}, "method": "Learned potentials made this structure. NEP89 quenched the two films, and PET-MAD relaxed them, and then, with every mass set to 25 u, melted the middle of the stack at 5000 K, held it at 3200 K for 4.5 ps, cooled it to 1400 K in 9 ps and then to 100 K, and relaxed it. r²SCAN at 500 eV (PAW, Γ point, dipole correction) then relaxed it for up to 12 steps, towards 0.12 eV/Å. Atoms tagged 0 stayed where the potentials put them, and those tagged 2 moved as one body. The undoped stacks' and crystalline oxides' values were calculated beforehand in the DFT code, with the same PAW files. A threshold shift is the vacuum step of a blank, which is the same stack with a layer of HfO₂, less this stack's.", "check_against_measurements": "This method missed its check: for six elements, differences between mean shifts were 0.32 V off, where 0.25 was allowed and predicting no change gives 0.44. That supports a large change's direction, and not its size. The other quantities are unchecked. No measured shift was compared for Ca. No measured shift was compared for In.", "limits": "There is no silicon channel, gate metal or fixed charge, and the layer was put at the interface by hand. The potentials have no explicit long-range electrostatics. PET-MAD's energies favour large dipoles more than r²SCAN's do, so it probably exaggerates differences between layers. The slab's free faces can set its gap. The melt's height is fixed by an assumed volume for each oxide, which the added thickness mostly repeats.", "note": "This is one small glass. Its step scatters from glass to glass by 0.6 to 1.2 V, depending on the layer, so only the mean of many is a prediction. A state's shares are as the DFT code divides it among the atoms, and another division would give other shares.", "zero_of_the_shifts": "The blank only adds HfO₂ to HfO₂, which should shift nothing, yet its vacuum step lies 0.26 ± 0.05 V from that of the stack with no layer, for an unknown cause. So the zero of these shifts is unsure by about that much, and those from the blank were mostly more negative than the measured ones.", "threshold_shift_of_all_cells_V": {"mean": -0.485, "standard_error": 0.079, "cells": 127, "mean_from_the_stack_with_no_layer": -0.219}, "r2SCAN": {"vacuum_step_hafnia_less_silica_eV": -1.337, "slab_gap_eV": 3.373, "highest_filled_state_shares": {"O": 0.96, "Si": 0.0, "Hf": 0.04, "In": 0.0, "Ca": 0.0}, "lowest_empty_state_shares": {"O": 0.57, "Si": 0.03, "Hf": 0.09, "In": 0.29, "Ca": 0.01}, "threshold_shift_V": -0.091, "largest_force_left_eV_per_angstrom": 0.117, "dopants": {"Ca": {"effective_coordination_number": 5.67, "oxygen_bond_angstrom": 2.388, "share_of_its_oxygens_on_Si": 0.7, "share_of_its_oxygens_on_Hf": 0.4}, "In": {"effective_coordination_number": 4.56, "oxygen_bond_angstrom": 2.1, "share_of_its_oxygens_on_Si": 0.5, "share_of_its_oxygens_on_Hf": 0.62}}, "Si_O_Si_bridges": 40, "oxygens_on_one_Si": 16, "O_O_bonds": 0}, "structure_from_the_learned_potentials": {"cell_angstrom": [10.5, 10.5, 29.0], "elements": "O Si Si Si O O O Si O O O Si Si O Si O Si Si Si O Si O O Si O O O Si Si O O O O O Si O O Si O O Si O O O O Si O O Si O O O O Si O Si O O O Si Si O O Si O O O O O O O O O O O O O O O Hf O O O Hf O O O Hf O O Hf O Hf O O O O Hf O O O Hf O O Hf O O Hf Hf Hf O O O Hf O Hf O O O O O Hf Hf Hf Hf O O O Hf Hf O O Hf O O O Hf Hf Hf O Hf O O O O O O O In Ca Ca In In O O O O O In O In O In", "tags": "0011110000011011100100011010011000111010011111001101010011111000110111101221211111121212122121112112222112212112212122121212211112221222112122211111111111111111111", "positions_angstrom": [[3.377, 3.662, 5.931], [4.443, 4.417, 6.915], [7.003, 6.351, 9.111], [4.323, 7.937, 16.477], [4.446, 1.894, 13.178], [10.137, 6.315, 11.822], [4.053, 10.207, 8.38], [3.452, 9.07, 7.377], [10.32, 10.194, 5.745], [0.429, 7.787, 7.028], [9.6, 4.135, 7.242], [5.269, 8.673, 12.102], [4.897, 10.468, 9.738], [0.727, 4.237, 5.287], [10.38, 9.729, 14.267], [8.961, 7.558, 15.589], [9.609, 7.394, 10.722], [1.226, 7.245, 8.376], [0.24, 4.218, 8.361], [3.911, 0.779, 10.741], [5.361, 7.169, 6.859], [0.87, 9.965, 8.2], [9.397, 2.346, 5.254], [8.098, 9.582, 12.408], [0.734, 1.275, 10.006], [4.699, 8.564, 6.473], [0.59, 8.305, 13.858], [9.644, 3.925, 5.656], [10.428, 0.563, 8.875], [3.707, 5.196, 10.9], [8.951, 0.003, 9.36], [4.219, 6.012, 6.792], [7.773, 5.666, 7.887], [6.551, 6.678, 5.867], [3.984, 2.123, 11.65], [4.965, 7.114, 12.082], [10.11, 4.083, 9.863], [0.819, 9.331, 6.699], [5.335, 9.137, 10.548], [2.749, 7.837, 8.214], [1.814, 3.294, 6.134], [8.175, 6.974, 10.031], [2.488, 2.755, 11.822], [3.052, 7.888, 15.471], [2.798, 0.341, 15.379], [4.322, 5.693, 12.383], [6.019, 4.172, 6.522], [0.948, 5.666, 8.472], [7.76, 0.868, 10.054], [6.306, 0.71, 9.361], [9.992, 1.498, 7.621], [9.195, 8.712, 11.595], [1.41, 1.772, 5.724], [4.73, 4.362, 9.91], [2.364, 9.515, 6.249], [7.235, 5.285, 6.377], [3.081, 5.68, 13.374], [5.007, 3.023, 10.763], [0.352, 7.738, 9.712], [9.055, 3.47, 10.994], [7.128, 4.496, 13.17], [4.112, 3.984, 8.44], [5.928, 7.349, 8.387], [10.37, 1.303, 6.04], [6.099, 5.218, 9.834], [10.051, 3.019, 12.193], [1.483, 3.366, 7.732], [7.694, 0.411, 11.61], [5.534, 4.746, 12.901], [7.959, 4.393, 11.763], [7.26, 3.218, 14.125], [8.346, 4.826, 5.261], [2.308, 3.281, 15.471], [3.508, 5.293, 21.929], [0.007, 0.042, 21.926], [8.766, 6.402, 20.103], [7.007, 7.82, 21.738], [8.7, 4.498, 16.291], [7.689, 5.843, 13.965], [0.377, 8.592, 19.792], [5.545, 6.526, 19.978], [1.734, 1.739, 20.104], [3.906, 6.712, 17.456], [0.008, 3.819, 23.314], [1.315, 6.524, 20.102], [8.756, 2.526, 23.686], [9.387, 3.766, 19.286], [1.757, 1.156, 22.208], [4.364, 9.365, 17.281], [5.257, 7.778, 23.694], [3.508, 3.818, 23.311], [7.267, 2.119, 17.956], [5.259, 1.155, 22.208], [0.163, 10.394, 18.514], [0.3, 2.225, 17.319], [6.084, 4.962, 16.955], [3.506, 2.567, 21.725], [3.734, 2.015, 15.0], [4.987, 1.088, 20.092], [1.761, 4.966, 23.745], [3.507, 0.04, 21.922], [8.757, 6.411, 22.226], [1.757, 2.525, 23.679], [8.65, 1.369, 20.124], [0.094, 3.879, 16.066], [8.758, 10.222, 23.742], [0.008, 5.295, 21.933], [7.215, 7.868, 19.642], [0.006, 9.075, 23.321], [9.139, 8.903, 17.218], [4.155, 9.492, 12.887], [5.258, 2.524, 23.68], [0.0, 2.571, 21.727], [7.289, 6.421, 16.0], [5.258, 4.964, 23.744], [10.406, 5.679, 19.06], [10.498, 7.822, 21.739], [8.755, 7.779, 23.7], [8.879, 9.995, 13.77], [7.006, 2.568, 21.726], [6.752, 8.799, 12.776], [8.757, 1.158, 22.211], [7.485, 3.01, 19.686], [5.26, 6.407, 22.222], [7.009, 3.818, 23.314], [5.949, 9.363, 19.216], [2.236, 9.205, 19.681], [10.499, 7.526, 18.149], [3.992, 9.918, 19.315], [3.508, 9.074, 23.317], [7.01, 5.294, 21.93], [1.759, 10.221, 23.739], [10.407, 1.88, 19.31], [5.256, 10.22, 23.74], [1.755, 7.779, 23.692], [8.759, 4.966, 23.746], [4.852, 5.315, 18.558], [3.6, 2.553, 19.602], [7.008, 9.073, 23.32], [5.56, 3.649, 19.579], [1.758, 6.408, 22.222], [7.008, 0.04, 21.926], [3.505, 7.818, 21.737], [0.801, 5.099, 17.331], [8.213, 2.412, 10.11], [7.752, 10.08, 16.662], [5.696, 7.57, 15.695], [7.633, 7.35, 17.741], [0.869, 1.494, 11.944], [2.538, 5.652, 15.602], [1.361, 4.762, 12.176], [1.54, 0.5, 17.026], [6.118, 0.33, 17.458], [3.316, 1.034, 18.201], [8.828, 9.042, 19.418], [3.211, 4.208, 18.643], [0.476, 5.058, 14.445], [5.323, 1.868, 16.168], [9.731, 6.603, 13.874], [0.951, 0.224, 13.494], [7.013, 3.18, 16.154], [0.028, 9.92, 15.873], [2.575, 9.188, 14.013]]}, "structure_after_r2SCAN": {"cell_angstrom": [10.5, 10.5, 29.0], "elements": "O Si Si Si O O O Si O O O Si Si O Si O Si Si Si O Si O O Si O O O Si Si O O O O O Si O O Si O O Si O O O O Si O O Si O O O O Si O Si O O O Si Si O O Si O O O O O O O O O O O O O O O Hf O O O Hf O O O Hf O O Hf O Hf O O O O Hf O O O Hf O O Hf O O Hf Hf Hf O O O Hf O Hf O O O O O Hf Hf Hf Hf O O O Hf Hf O O Hf O O O Hf Hf Hf O Hf O O O O O O O In Ca Ca In In O O O O O In O In O In", "tags": "0011110000011011100100011010011000111010011111001101010011111000110111101221211111121212122121112112222112212112212122121212211112221222112122211111111111111111111", "positions_angstrom": [[3.377, 3.662, 5.931], [4.443, 4.417, 6.915], [7.018, 6.361, 9.112], [4.567, 7.825, 16.46], [4.581, 1.87, 13.125], [10.217, 6.278, 11.785], [4.053, 10.207, 8.38], [3.452, 9.07, 7.377], [10.32, 10.194, 5.745], [0.429, 7.787, 7.028], [9.6, 4.135, 7.242], [5.372, 8.666, 12.083], [4.938, 10.453, 9.718], [0.727, 4.237, 5.287], [10.522, 9.667, 14.248], [9.208, 7.43, 15.575], [9.649, 7.372, 10.721], [1.226, 7.245, 8.376], [0.24, 4.218, 8.361], [3.954, 0.755, 10.726], [5.361, 7.169, 6.859], [0.87, 9.965, 8.2], [9.397, 2.346, 5.254], [8.196, 9.556, 12.428], [0.738, 1.304, 9.988], [4.699, 8.564, 6.473], [0.736, 8.254, 13.797], [9.644, 3.925, 5.656], [10.428, 0.563, 8.875], [3.758, 5.175, 10.901], [8.97, -0.03, 9.356], [4.219, 6.012, 6.792], [7.773, 5.666, 7.887], [6.551, 6.678, 5.867], [4.062, 2.1, 11.622], [5.036, 7.116, 12.015], [10.139, 4.061, 9.859], [0.819, 9.331, 6.699], [5.412, 9.137, 10.529], [2.749, 7.837, 8.214], [1.814, 3.294, 6.134], [8.202, 6.974, 10.032], [2.569, 2.725, 11.802], [3.284, 7.818, 15.465], [3.024, 0.249, 15.336], [4.413, 5.7, 12.36], [6.019, 4.172, 6.522], [0.948, 5.666, 8.472], [7.796, 0.842, 10.066], [6.343, 0.708, 9.357], [9.992, 1.498, 7.621], [9.28, 8.694, 11.598], [1.41, 1.772, 5.724], [4.767, 4.351, 9.895], [2.364, 9.515, 6.249], [7.235, 5.285, 6.377], [3.171, 5.705, 13.346], [5.066, 3.006, 10.725], [0.371, 7.748, 9.704], [9.117, 3.425, 10.994], [7.223, 4.472, 13.146], [4.112, 3.984, 8.44], [5.928, 7.349, 8.387], [10.37, 1.303, 6.04], [6.126, 5.217, 9.826], [10.127, 2.962, 12.176], [1.483, 3.366, 7.732], [7.763, 0.379, 11.624], [5.637, 4.776, 12.88], [8.031, 4.372, 11.733], [7.32, 3.172, 14.073], [8.346, 4.826, 5.261], [2.56, 3.202, 15.43], [3.873, 5.133, 21.896], [0.372, -0.118, 21.893], [9.124, 6.261, 20.077], [7.372, 7.66, 21.706], [8.958, 4.321, 16.239], [7.858, 5.775, 13.95], [0.694, 8.428, 19.762], [5.878, 6.36, 19.963], [2.087, 1.582, 20.072], [4.168, 6.585, 17.431], [0.373, 3.659, 23.281], [1.65, 6.361, 20.058], [9.121, 2.365, 23.653], [9.71, 3.607, 19.242], [2.122, 0.995, 22.175], [4.631, 9.244, 17.27], [5.622, 7.617, 23.661], [3.873, 3.657, 23.278], [7.562, 1.971, 17.9], [5.624, 0.994, 22.175], [0.474, 10.232, 18.493], [0.636, 2.091, 17.293], [6.326, 4.834, 16.923], [3.871, 2.406, 21.692], [3.966, 1.92, 14.974], [5.358, 0.951, 20.062], [2.126, 4.805, 23.712], [3.872, -0.121, 21.89], [9.122, 6.251, 22.193], [2.122, 2.365, 23.646], [9.002, 1.22, 20.086], [0.364, 3.733, 16.02], [9.123, 10.062, 23.709], [0.373, 5.135, 21.9], [7.529, 7.724, 19.619], [0.372, 8.914, 23.288], [9.43, 8.768, 17.209], [4.295, 9.496, 12.904], [5.622, 2.364, 23.647], [0.365, 2.41, 21.694], [7.523, 6.294, 15.992], [5.623, 4.804, 23.711], [10.732, 5.531, 19.021], [10.864, 7.661, 21.706], [9.12, 7.618, 23.668], [9.002, 9.945, 13.789], [7.371, 2.408, 21.693], [6.853, 8.755, 12.763], [9.122, 0.998, 22.178], [7.816, 2.831, 19.633], [5.625, 6.246, 22.189], [7.374, 3.657, 23.281], [6.212, 9.164, 19.212], [2.547, 9.058, 19.66], [10.807, 7.381, 18.108], [4.3, 9.788, 19.318], [3.873, 8.913, 23.284], [7.374, 5.133, 21.898], [2.124, 10.06, 23.706], [10.756, 1.731, 19.281], [5.621, 10.06, 23.707], [2.12, 7.618, 23.66], [9.124, 4.806, 23.713], [5.121, 5.191, 18.543], [3.953, 2.418, 19.576], [7.373, 8.912, 23.287], [5.887, 3.512, 19.519], [2.123, 6.247, 22.189], [7.373, -0.12, 21.893], [3.87, 7.658, 21.704], [1.072, 4.976, 17.252], [8.258, 2.378, 10.113], [7.986, 9.884, 16.682], [5.942, 7.454, 15.689], [7.936, 7.178, 17.732], [0.967, 1.439, 11.926], [2.725, 5.597, 15.577], [1.484, 4.727, 12.133], [1.854, 0.344, 17.03], [6.363, 0.208, 17.427], [3.661, 0.912, 18.174], [9.141, 8.89, 19.407], [3.492, 4.079, 18.663], [0.667, 4.937, 14.393], [5.575, 1.728, 16.114], [9.924, 6.505, 13.854], [1.065, 0.198, 13.497], [7.244, 3.056, 16.111], [0.248, 9.811, 15.852], [2.713, 9.092, 14.001]]}, "run_times": ["melt and quench of 2 cells with the learned potential PET-MAD, 64 runs (163 atoms): 2,152 to 5,158 s each on 4 vCPUs (AMD EPYC, Intel Xeon).", "r²SCAN relaxation, 127 runs (163 atoms): 127 to 1,056 s each on 16 vCPUs (AMD EPYC, Intel Xeon).", "HSE06 single point, 4 runs (163 atoms): 449 to 488 s each on 16 vCPUs (AMD EPYC)."]}